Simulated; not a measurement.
{"formula": "Pd8CuSb2", "space_group": "Immm", "property": "orbital make-up of the electronic states", "method": {"name": "r²SCAN, with Löwdin's projections of the states", "program": "our DFT code", "known_error": "In our tests on 61 crystals, our DFT code and VASP agreed within 0.05 eV on a centre and 1 point on a share nine times in ten, but another choice of orbitals often changes a share by 10 to 60% of itself, and typically moves a centre by 0.1 eV, or by 0.3 for an early metal's d and 0.7 for a metal's p."}, "notes": ["Our DFT code projects the states on free atoms' orbitals, made orthogonal by Löwdin's method, and our own script averages over energy, so counts and shares are approximate.", "A shell's centre is the mean energy of the middle 80% of its filled states, over all its element's atoms, and its marks are the means around their 10% and 90% points. Its count includes its share of the bonds, so a formally empty shell has one too.", "Energies are from the Fermi level, and states are counted down to −12 eV, or −17 for Sb 5s and Sb 5p. A shell may have gaps between its marks, so its centre is a mean and needn't be a level. Weight in a distant band can pull a mark far out, and the centre too.", "Densities of states are of both spins, and are converged to about 5%, except beside narrow peaks and in dips. Those at the Fermi level are averaged over about 0.1 eV, so beside a steep edge they take in its tail.", "The rest of the states lies in shells that aren't named, such as most elements' outer s, or in no orbital, as between the atoms. Most metals' empty p shells aren't projected on, so their neighbours' counts and shares take in part of that weight.", "These states are calculated without spin–orbit coupling, which would split Sb 5p."], "structure": {"cell": {"a": 4.168, "b": 7.331, "c": 11.591}, "sites": [["Pd", "4g", 0, 0.2981, 0], ["Pd", "4i", 0, 0, 0.141], ["Pd", "8l", 0, 0.2303, 0.3431], ["Cu", "2b", 0, 0.5, 0.5], ["Sb", "4j", 0.5, 0, 0.3103]], "relaxed_in": "r²SCAN", "starting_structure": "a calculated one from the Alexandria database"}, "values": {"filled_shells": {"Pd 4d": {"electrons_per_atom": 9.4, "centre_eV": -2.86, "lower_mark_eV": -4.9, "upper_mark_eV": -1.1}, "Cu 3d": {"electrons_per_atom": 9.8, "centre_eV": -1.97, "lower_mark_eV": -3.5, "upper_mark_eV": -0.9}, "Sb 5s": {"electrons_per_atom": 1.5, "centre_eV": -10.42, "lower_mark_eV": -11.5, "upper_mark_eV": -3.0}, "Sb 5p": {"electrons_per_atom": 3.2, "centre_eV": -4.73, "lower_mark_eV": -6.3, "upper_mark_eV": -1.1}}, "states_at_the_fermi_level_per_eV_per_atom": 0.31, "mean_states_per_eV_per_atom_in_ranges_from_the_fermi_level": {"−1.5 to 0 eV": 1.2, "−0.3 to 0 eV": 0.41, "0 to 0.3 eV": 0.29, "0 to 1.5 eV": 0.35}, "shares_at_the_fermi_level_percent": {"Pd 4d": 53, "Sb 5p": 20, "Cu 3d": 5, "Sb 5s": 5, "the rest": 18}, "states_at_the_fermi_level_per_eV_per_atom_of_its_element": {"Pd 4d": 0.23, "Cu 3d": 0.17, "Sb 5s": 0.079, "Sb 5p": 0.35}}, "ground_state": {"method": "r²SCAN", "program": "our DFT code", "energy_above_hull_meV_per_atom": 15, "magnetic_order": "none"}, "notes_on_the_results": {"notes": ["Within 1.5 eV of the Fermi level the density of states, per eV and atom and averaged over about 0.1 eV, is highest (2.12) at −1.35 eV. Within 1.5 eV of the Fermi level it is lowest (0.28) at +0.30 eV."]}, "run_times": {"this_property": ["Our DFT code, r²SCAN single point with density of states (11 atoms, 10×10×10 k-mesh, 18×18×18 k-mesh for the density of states): 87 s on 16 vCPUs (AMD EPYC)."]}}